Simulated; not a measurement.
{"formula": "Bi2WO6", "space_group": "Aea2", "property": "core-level shift in X-ray photoemission", "of": {"line": "O 1s", "reference": "IrO₂, in space group 136"}, "method": {"name": "r²SCAN without spin–orbit coupling, with a core electron taken out of one atom in a supercell of 108 atoms, and the valence electrons relaxed (ΔSCF). Our own script subtracts the reference crystal's result", "program": "VASP 6.6.1, with our DFT code and pydefect 0.10.1 for a charged supercell's images", "known_error": "In our tests on 16 lines of oxides with a gap, 11 shifts were 0.4 to 1.5 eV above the measured ones, by 1.1 on average, and the others, which were Ti's and those of the narrow-gap Bi₂O₂Se, were up to 0.8 below them."}, "notes": ["The hole leaves the supercell charged. The screening part includes a correction of +0.31 eV for its periodic images, with the electrons' permittivity of 5.5 to 5.7 that our DFT code gives in r²SCAN.", "Counted from the valence band's top, as the known error's measurements of such crystals are too, a shift tells as much of that top as of the atom's charge. Counted from the Fermi level, as most spectra are, the line would lie higher by up to that top's real distance from the conduction band. The top is r²SCAN's, whose error differs between kinds of state, so a small shift between two crystals with unlike tops may be the functional's.", "The sites of O are numbered as the structure lists them, and a value without a site is the mean over its atoms.", "A positive shift is a higher binding energy than the reference's. The initial-state part is from the level's depth in the ground state, and the screening part is positive where the hole is screened less well than in the reference. Satellites, vibrations and surfaces are left out.", "The level's depth is from the crystal's own cell, and the screening part from two runs of the supercell with the same settings, with the hole and without. There the hole's atom is a species of its own, and the others may have softer PAW files.", "The reference was calculated at its measured structure."], "values": {"binding_energy_from_the_valence_band_top_eV": 528.14, "binding_energy_shift_eV": -1.86, "initial_state_part_eV": -2.83, "screening_part_eV": 0.97, "binding_energy_from_the_valence_band_top_by_site_eV": {"O1": 527.9, "O2": 527.85, "O3": 528.67}, "binding_energy_shift_by_site_eV": {"O1": -2.1, "O2": -2.15, "O3": -1.33}, "initial_state_part_by_site_eV": {"O1": -3.04, "O2": -2.97, "O3": -2.46}, "screening_part_by_site_eV": {"O1": 0.94, "O2": 0.82, "O3": 1.14}, "counted_from": "the valence band's top", "reference_counted_from": "the Fermi level"}, "structure": {"cell": {"a": 5.497, "b": 16.555, "c": 5.518}, "sites": [["Bi", "8b", 0.0246, 0.1733, 0], ["W", "4a", 0, 0, 0.4634], ["O", "8b", 0.0776, 0.1071, 0.3889], ["O", "8b", 0.2342, 0.2495, 0.7132], ["O", "8b", 0.2433, 0.4794, 0.1707]], "relaxed_in": "r²SCAN", "starting_structure": "a calculated one from the Materials Project"}, "ground_state": {"method": "r²SCAN", "program": "our DFT code", "energy_above_hull_meV_per_atom": 0, "magnetic_order": "none"}, "notes_on_the_results": {"notes": ["The remaining notes are on the crystal's structure and ground state.", "Without spin–orbit coupling, a wide gap in r²SCAN of an oxide of Bi is typically within about 10% of the measured edge of absorption."]}, "run_times": {"this_property": ["Our DFT code, r²SCAN DFPT permittivity and Born charges with their ground state (18 atoms, 72 k-points, further k-points of its own for the field's response): 20 s on 16 vCPUs (AMD EPYC).", "pydefect, image-charge correction: 2 s on 4 vCPUs (AMD EPYC).", "Its runs, timed or not, include those on its reference."]}}